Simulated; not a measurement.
{"formula": "C13H18O2S5", "space_group": "C2/c", "property": "refractive index and optical absorption", "method": {"name": "r²SCAN+rVV10 by independent particles, moved to HSE06's gap, without excitons, local fields, phonons or spin–orbit coupling", "program": "dft", "known_error": "In our tests on three crystals of molecules or rare-gas atoms the refractive index was 6 to 9% too high, partly because their relaxed cells are denser than the measured ones."}, "notes": ["Local fields, which are strong in a molecule or a molecular ion, would lower the index most along its bonds, and can halve the birefringence, though they hardly changed a carbonate's.", "The onsets rest on HSE06's gap, which is too narrow in such crystals, and leave out excitons, which lower a real edge and so take back much of that error, or reverse it. In our two tests, that gap lay 0.3 and 0.4 eV above the measured edge of absorption.", "Coordinates of k are in the reciprocal axes of the conventional cell.", "The remaining notes are on the crystal's structure and ground state.", "In a crystal of molecules, the gap in r²SCAN+rVV10 was typically 35 to 45% narrower than by G₀W₀ in our tests."], "values": {"refractive_index_at_long_wavelengths": 1.87, "electronic_permittivity": 3.51, "refractive_index_at_589_nm": 1.96, "refractive_index_at_589_nm_by_polarisation": {"nearly perpendicular to the ab plane": 1.68, "at 5° from a": 2.05, "along b": 2.13}, "birefringence_at_long_wavelengths": 0.355, "birefringence_at_589_nm": 0.458, "abbe_number": 10, "onset_of_direct_absorption_at_1_per_μm_eV": 3.07, "onset_above_band_gap_eV": 0.0, "onset_of_direct_absorption_at_10_per_μm_eV": 3.19, "direct_absorption_at_589_nm_per_μm": 0, "efficiency_of_an_ideal_solar_cell_0.5_μm_thick_by_direct_absorption_percent": 3.8}, "structure": {"cell": {"a": 23.548, "b": 8.858, "c": 7.832, "beta": 95.57}, "sites": [["C", "4e", 0, 0.161, 0.25], ["C", "8f", 0.0262, 0.4458, 0.2195], ["C", "8f", 0.1332, 0.422, 0.7392], ["C", "8f", 0.1489, 0.1709, 0.5903], ["C", "8f", 0.1745, 0.2091, 0.9046], ["C", "8f", 0.1716, 0.2846, 0.727], ["C", "8f", 0.2307, 0.3418, 0.6917], ["H", "8f", 0.1073, 0.1253, 0.6145], ["H", "8f", 0.1333, 0.1599, 0.927], ["H", "8f", 0.1461, 0.22, 0.4621], ["H", "8f", 0.1785, 0.0758, 0.5942], ["H", "8f", 0.1872, 0.2891, 1.0074], ["H", "8f", 0.206, 0.1185, 0.9082], ["H", "8f", 0.2286, 0.3974, 0.5668], ["H", "8f", 0.2472, 0.4218, 0.79], ["H", "8f", 0.2398, 0.2533, 0.3087], ["O", "8f", 0.1497, 0.4585, 0.2992], ["S", "4e", 0, 0.9753, 0.25], ["S", "8f", 0.0547, 0.2694, 0.1825], ["S", "8f", 0.0594, 0.3874, 0.6643]], "relaxed_in": "r²SCAN+rVV10", "starting_structure": "a measured one from the Crystallography Open Database"}, "ground_state": {"method": "r²SCAN+rVV10", "program": "dft", "energy_above_hull_meV_per_atom": 139, "magnetic_order": "none"}, "notes_on_the_results": {"notes": ["Every transition is moved up by 0.69 eV, which makes the least direct gap 3.07 eV, as in HSE06. That is also its band gap.", "The transition across r²SCAN+rVV10's least direct gap, at the zone-boundary point k = (0.5, 0.5, 0), is weak: its Kane energy 2|p|²/m is 0.21 eV, as a mean over polarisations. The first transition at that point whose mean Kane energy is 1 eV or more lies 1.63 eV higher.", "Some polarisation reaches 1 per μm at 3.07 eV, and at 3.33 eV all of them do, a spread of 0.26 eV. The first polarisation lies along b and the last at 18° from c, 90° apart.", "Up to 10 eV, the mean ε₂, smoothed by 0.1 eV, has peaks of 3.6 at 3.6 eV, 1.8 at 4.9 eV, 2.6 at 6.1 eV and 2.0 at 7.3 eV.", "Sunlight (AM1.5G) offers 1.5 mA/cm² above the band gap of 3.07 eV, of which a film 500 nm thick on a mirror, with no reflection at its front, absorbs 1.5. With only the radiative loss of a perfect absorber with that gap, a film's efficiency would be 3.8%.", "The remaining notes are on the crystal's structure and ground state.", "Its volume ends 8% smaller and its cell's c ends 8% shorter than in the measured structure from which it began. The calculation leaves out thermal and zero-point expansion."]}, "run_times": {"this_property": ["HSE06 single point with band energies (76 atoms, 15 k-points, bands at 5 k-points): 69 s on 32 vCPUs (Intel Xeon).", "r²SCAN+rVV10 single point with independent-particle optics (76 atoms, 24 k-points, 12-point k-mesh for the optics, 303 bands, k·p interpolation between the k-points): 72 s on 16 vCPUs (Intel Xeon).", "r²SCAN+rVV10 single point with independent-particle optics (76 atoms, 24 k-points, 1 k-point for the optics, 100 empty bands): 37 s on 16 vCPUs (Intel Xeon).", "Together these used 66 vCPU-minutes."]}}